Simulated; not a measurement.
{"formula": "MgFeInO4", "space_group": "Imma", "property": "orbital make-up of the electronic states", "method": {"name": "r²SCAN+U (U = 2.5 eV on Fe), with Löwdin's projections of the states", "program": "our DFT code", "known_error": "In our tests on eleven compounds of Cr to Ni, VASP's U, which acts on other orbitals than our DFT code's, gave the d states 1 to 9 points more of the valence edge, in one made the lowest empty state another band's, and moved the d states' centre up by up to 0.4 eV and the anion's p down by up to 0.6 in the five where those were compared, while another choice of orbitals often changes a share by 10 to 60% of itself."}, "notes": ["Our DFT code projects the states on free atoms' orbitals, made orthogonal by Löwdin's method, and our own script averages over energy, so counts and shares are approximate.", "A shell's centre is the mean energy of the middle 80% of its filled states, over all its element's atoms, and its marks are the means around their 10% and 90% points. Its count includes its share of the bonds, so a formally empty shell has one too.", "What a shell has below the lowest energy that is counted, as in the 2s bands of N, O and F, is left out, so its count can be short.", "Energies are from the valence-band top, and states are counted down to −12 eV, or −17 for In 5s. A shell may have gaps between its marks, so its centre is a mean and needn't be a level. Weight in a distant band can pull a mark far out, and the centre too.", "The U lowers the filled states of the shell that it acts on and raises the empty ones, so these figures depend on its size.", "The shares of the highest filled and the lowest empty state are means over any states that are degenerate with them. Those within 0.3 eV can differ, since a flatter band nearby can outweigh that state.", "The rest of the states lies in shells that aren't named, such as most elements' outer s, or in no orbital, as between the atoms. Most metals' empty p shells aren't projected on, so their neighbours' counts and shares take in part of that weight.", "These states are calculated without spin–orbit coupling, which would split In 5p.", "The remaining notes are on the crystal's structure and ground state.", "In our tests on oxides, the gap in r²SCAN with a U missed measured ones by 0.5 eV on average, and was about as often too wide as too narrow.", "r²SCAN+U can choose the wrong magnetic order, or give one to a crystal that really has none."], "values": {"filled_shells": {"Fe 3d": {"electrons_per_atom": 5.7, "centre_eV": -5.25, "lower_mark_eV": -6.4, "upper_mark_eV": -1.4}, "In 5s": {"electrons_per_atom": 0.5, "centre_eV": -4.79, "lower_mark_eV": -6.3, "upper_mark_eV": -3.0}, "In 5p": {"electrons_per_atom": 0.7, "centre_eV": -3.27, "lower_mark_eV": -5.4, "upper_mark_eV": -1.5}, "O 2p": {"electrons_per_atom": 5.2, "centre_eV": -2.12, "lower_mark_eV": -4.6, "upper_mark_eV": -0.5}}, "shares_within_0.3_eV_of_the_valence_band_top_percent": {"O 2p": 88, "Fe 3d": 8, "the rest": 4}, "shares_within_0.3_eV_of_the_conduction_band_bottom_percent": {"Fe 3d": 85, "O 2p": 10, "In 5s": 1, "In 5p": 1, "the rest": 3}, "shares_of_the_highest_filled_state_percent": {"O 2p": 88, "Fe 3d": 9, "the rest": 3}, "shares_of_the_lowest_empty_state_percent": {"Fe 3d": 87, "O 2p": 6, "In 5s": 3, "In 5p": 1, "the rest": 3}}, "structure": {"cell": {"a": 6.074, "b": 6.185, "c": 8.61}, "sites": [["Mg", "4c", 0.25, 0.25, 0.25], ["Fe", "4e", 0, 0.25, 0.6294], ["In", "4a", 0, 0, 0], ["O", "8h", 0, 0.0105, 0.2498], ["O", "8i", 0.2479, 0.25, 0.0069]], "relaxed_in": "r²SCAN+U (U = 2.5 eV on Fe)", "starting_structure": "a calculated one from the Alexandria database"}, "ground_state": {"method": "r²SCAN+U", "program": "our DFT code", "energy_above_hull_meV_per_atom": 54, "magnetic_order": "antiferromagnetic"}, "run_times": {"this_property": ["Our DFT code, r²SCAN+U single point with density of states (28 atoms, 48 k-points, 567-point k-mesh for the density of states, spin-polarised): 76 s on 16 vCPUs (AMD EPYC)."]}}